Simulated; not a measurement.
{"series": "Films of Cu3Sn (space group Pmmn) with diffuse faces", "what_changes": "the face and the current's direction", "about": "These values are gathered from the members' own records, and the series may have further members that aren't given here. A pair of members is compared in the methods that have both. The methods disagree on it if two put it in opposite orders, each by more than any stated margin, and it's otherwise too close to tell if one is within that margin. Signs are counted likewise. A percentage is null where the mean size is within the margin. Agreement between methods doesn't show that they're right.", "quantities": [{"quantity": "the resistivity at 10 nm and 295 K, in µΩ cm", "methods_and_checks": ["Plane-wave PAW DFT, on perfect crystals, each at its functional's own 0 K lattice. Each film or square line is a flawless single crystal at 295 K, with the bulk's bands, and with walls that are assumed to scatter every electron diffusely. Grain boundaries, liners, surface states and confinement are left out, so the narrowest widths only show that model's limit. It's solved in the relaxation-time approximation, in which each state takes the transport time of the nearest patch of the Fermi surface in the bulk's full Boltzmann solution for scattering by phonons. A mean is over 192 evenly spread orientations, as for long grains in series. This model passed its lab check on elemental metals' films. With diffuse faces the main method differed from 16 measured rises in resistivity of thin single-crystal films, of 6 elemental metals and nearly all from one laboratory, by 39% on average (12 too low), where our limit for passing is 50%, and gave about half of the one magnet's. It differed from 12 less certain values by a factor of 1.5 on average. An earlier study of this model missed a stricter limit on more films. Lines are unchecked. No compound has a firm check. The indices count a conventional cell whose a, b and c are 4.28, 5.47 and 4.79 Å."], "members": [{"member": "(001), with the current along [100]", "r²SCAN": 9.3, "PBEsol": 9.06, "RPBE": 10.6, "r²SCAN with spin–orbit coupling": 9.44}, {"member": "(001), with the current at right angles to [100]", "r²SCAN": 10.2, "PBEsol": 9.87, "RPBE": 11.9, "r²SCAN with spin–orbit coupling": 10.4}, {"member": "(100), with the current along [001]", "r²SCAN": 10.4, "PBEsol": 10.1, "RPBE": 12.1, "r²SCAN with spin–orbit coupling": 10.6}, {"member": "(100), with the current at right angles to [001]", "r²SCAN": 9.85, "PBEsol": 9.67, "RPBE": 12.0, "r²SCAN with spin–orbit coupling": 10.0}, {"member": "(010), with the current along [100]", "r²SCAN": 10.2, "PBEsol": 10.1, "RPBE": 11.8, "r²SCAN with spin–orbit coupling": 10.3}, {"member": "(010), with the current at right angles to [100]", "r²SCAN": 13.0, "PBEsol": 12.6, "RPBE": 14.4, "r²SCAN with spin–orbit coupling": 13.1}, {"member": "(110), with the current along [001]", "r²SCAN": 12.1, "PBEsol": 11.7, "RPBE": 13.6, "r²SCAN with spin–orbit coupling": 12.3}, {"member": "(110), with the current at right angles to [001]", "r²SCAN": 11.4, "PBEsol": 11.1, "RPBE": 12.8, "r²SCAN with spin–orbit coupling": 11.7}, {"member": "(101), with the current along [010]", "r²SCAN": 10.8, "PBEsol": 10.5, "RPBE": 12.8, "r²SCAN with spin–orbit coupling": 11.0}, {"member": "(101), with the current at right angles to [010]", "r²SCAN": 12.2, "PBEsol": 11.9, "RPBE": 13.5, "r²SCAN with spin–orbit coupling": 12.3}, {"member": "(011), with the current along [100]", "r²SCAN": 9.39, "PBEsol": 9.17, "RPBE": 10.8, "r²SCAN with spin–orbit coupling": 9.51}, {"member": "(011), with the current at right angles to [100]", "r²SCAN": 11.0, "PBEsol": 10.7, "RPBE": 12.7, "r²SCAN with spin–orbit coupling": 11.3}, {"member": "(111), with the current along [10-1]", "r²SCAN": 11.3, "PBEsol": 11.0, "RPBE": 12.8, "r²SCAN with spin–orbit coupling": 11.4}, {"member": "(111), with the current at right angles to [10-1]", "r²SCAN": 10.8, "PBEsol": 10.5, "RPBE": 12.4, "r²SCAN with spin–orbit coupling": 11.0}], "agreement": {"margin": 0.1, "all methods": {"on_each_member's_sign": {"agree": 14, "disagree": 0}, "on_each_pair's_order": {"agree": 77, "disagree": 1, "too_close_to_tell": 13}}, "PBEsol against r²SCAN": {"on_each_member's_sign": {"agree": 14, "disagree": 0}, "on_each_pair's_order": {"agree": 85, "disagree": 0, "too_close_to_tell": 6}, "mean_difference": -0.284, "mean_absolute_difference_as_percent_of_the_mean_size": 2.6, "mean_absolute_difference_in_changes_between_members_as_percent_of_their_mean_size": 6.7}, "RPBE against r²SCAN": {"on_each_member's_sign": {"agree": 14, "disagree": 0}, "on_each_pair's_order": {"agree": 78, "disagree": 1, "too_close_to_tell": 12}, "mean_difference": 1.59, "mean_absolute_difference_as_percent_of_the_mean_size": 14.7, "mean_absolute_difference_in_changes_between_members_as_percent_of_their_mean_size": 22.1}, "r²SCAN with spin–orbit coupling against r²SCAN": {"on_each_member's_sign": {"agree": 14, "disagree": 0}, "on_each_pair's_order": {"agree": 85, "disagree": 0, "too_close_to_tell": 6}, "mean_difference": 0.172, "mean_absolute_difference_as_percent_of_the_mean_size": 1.6, "mean_absolute_difference_in_changes_between_members_as_percent_of_their_mean_size": 6.1}}}]}